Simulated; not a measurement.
{"formula": "BiCu3S3", "space_group": "P2_12_12_1", "property": "the gap in a hybrid that is tuned to an exact condition in this crystal", "method": {"name": "an optimally tuned hybrid, starting from the crystal as relaxed in r²SCAN", "program": "Our DFT code; Quantum ESPRESSO 7.5 and the patched development version 8.0dev_s227 for the tuning; Wannier90 4.0.3", "run_in": "an optimally tuned hybrid with spin–orbit coupling", "in_general": "It is a PBE-based variant of Wing et al.'s hybrid (arXiv:2012.03278). Exact exchange has a share 1/ε∞ at long range. At short range it is tuned until removing an electron from a valence Wannier function costs its level's depth. Elements beyond Ni bring spin–orbit coupling. On 16 simple solids' measured cells, ours missed measured gaps by 0.13 eV on average, 0.4 at worst, allowing for omitted zero-point motion. Quantum ESPRESSO gives the energies, Wannier90 the function, pydefect the images' term and our DFT code the bands. Our own scripts find the share and the function's level and spread, and take spin–orbit coupling and off-mesh edges from a simpler hybrid.", "caveats": ["With r²SCAN's permittivity in place of a hybrid's, this version's gaps lay 0.1 eV under the published method's on average in 16 solids, and 0.3 eV under at most."]}, "notes": ["The crystal as relaxed in r²SCAN was calculated, with no atom moved, in a hybrid based on PBE whose share of exact exchange changes smoothly with the distance between electrons, from one value to another, and is half-way at 1.3 Å. That distance, set by a range parameter of 0.2 per bohr, is held fixed. Quantum ESPRESSO and Wannier90 tuned the share, and our DFT code gave the bands.", "None of the solids behind this hybrid's stated error has an element beyond Ba, so its error here may be larger."], "caution": "Some of these results are doubtful; see the notes after them.", "values": {"band_gap_by_the_optimally_tuned_hybrid_in_eV": 1.39, "excess_of_the_least_direct_gap_over_the_band_gap_by_the_optimally_tuned_hybrid_in_eV": 0.12, "tuned_share_of_exact_exchange_at_short_range_in_%": 25, "spread_of_the_Wannier_function_that_it's_tuned_on_in_Å²": 0.85}, "structure": {"cell": {"a": 6.659, "b": 7.73, "c": 10.46}, "sites": [["Bi", "4a", 0.1232, 0.1961, 0.263], ["Cu", "4a", 0.0256, 0.5599, 0.5417], ["Cu", "4a", 0.0645, 0.1734, 0.5962], ["Cu", "4a", 0.1282, 0.3637, 0.9145], ["S", "4a", 0.0932, 0.8088, 0.4271], ["S", "4a", 0.1019, 0.8271, 0.0585], ["S", "4a", 0.118, 0.5514, 0.7491]], "relaxed_in": "r²SCAN", "starting_structure": "a measured one from the Crystallography Open Database"}, "notes_on_the_results": {"notes": ["At long range the share is 9.7%, the inverse of the electronic permittivity, which by perturbation theory in r²SCAN is 10.3, the mean of the principal values 9.7, 10.1 and 11.1.", "The share at short range was tuned on a Wannier function of the topmost isolated valence bands (24 per formula unit). Of the functions nearest to Cu, which make up 48% of the levels near the valence top, it had the highest mean level in a first trial. Its centre is at Cu, and its spread is 0.85 Å². The functions nearest to S make up 52%, and tuning on one of them could move the gap by a few tenths of an eV or more.", "In exact theory, taking an electron out of the highest filled level costs just that level's depth. A solid's bands are too spread out to show whether a hybrid obeys this, so it is asked of the function. In a cell of 56 atoms, with 0.20 eV added for the hole's periodic images, taking the electron out cost 0.06 eV more than the depth at a share of 24%, and 0.19 eV less than the depth at a share of 28%. A straight line through those gives the tuned share, 25.0%. An error of a tenth in the images' term would move that by 0.3 points.", "Band gap in the tuned hybrid, with spin–orbit coupling: 1.39 eV, indirect, from Γ to a point near k = (0.35, 0, 0). The least direct gap is 1.50 eV, at a point near k = (0, 0.17, 0). Without the coupling the band gap is 1.79 eV. The change that the coupling makes was found on a coarser k-mesh. Here k is in the reciprocal axes of the conventional cell."]}, "run_times": {"this_calculation": ["Our DFT code, r²SCAN DFPT permittivity and Born charges with their ground state (28 atoms, 54 k-points, 54-point k-mesh for the density and further k-points of its own for the field's response): 5.7 min on 16 vCPUs (Intel Xeon).", "pydefect, image-charge correction: 2 s on 4 vCPUs (AMD EPYC).", "Our DFT code, PBE-based global hybrid single point (28 atoms, 36 k-points): 4.0 min on 32 vCPUs (Intel Xeon).", "Our DFT code, PBE-based global hybrid single point (28 atoms, 8 k-points): 87 s on 16 vCPUs (AMD EPYC).", "Our DFT code, PBE-based global hybrid single point with band energies (28 atoms, 36 k-points, bands at 9 k-points): 8.6 min on 32 vCPUs (Intel Xeon).", "Our DFT code, PBE-based global hybrid single point with band energies (28 atoms, 8 k-points, bands at 7 k-points): 7.8 min on 16 vCPUs (Intel Xeon).", "Our DFT code, range-separated hybrid single point (28 atoms, 36 k-points): 3.5 min on 32 vCPUs (AMD EPYC).", "Our DFT code, range-separated hybrid single point (28 atoms, 8 k-points): 3.1 min on 16 vCPUs (Intel Xeon).", "Our DFT code, r²SCAN+SOC single point with band energies (28 atoms, 24 k-points, with a search for the band edges over many further k-points): 63 s on 16 vCPUs (Intel Xeon).", "Our DFT code, PBE-based global hybrid+SOC single point with band energies (28 atoms, 8 k-points, bands at 4 k-points): 31 min on 8 vCPUs (AMD EPYC)."]}}